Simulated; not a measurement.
{"formula": "AcMg4In2", "space_group": "R-3m", "property": "electric field gradients and quadrupole couplings", "method": {"name": "r²SCAN", "program": "dft", "known_error": "In our tests on 74 crystals, 83 quadrupole couplings of various elements lay typically 10% from the measured ones, and within 25% four times in five, though small ones can be far off."}, "notes": ["The gradients are for atoms at rest. Vzz is the tensor's principal value of largest size. A coupling is the size of eQVzz/h, for the isotope's tabulated quadrupole moment Q (Stone, IAEA, INDC(NDS)-0833, 2021). A site's number counts its element's sites in the structure's order.", "Spin–orbit coupling is left out, which can move the gradients at and beside In. In our tests it moved some heavy elements' by next to nothing, and Bi's in Bi₂Se₃ by over half.", "We haven't compared a gradient at Ac with measurement, so the known error doesn't cover it."], "caution": "Some of these results are doubtful; see the notes after them.", "values": {"sites": {"Ac": {"Vzz_1e21_V_per_m2": -2.33, "asymmetry": 0.0}, "Mg1": {"Vzz_1e21_V_per_m2": -0.48, "asymmetry": 0.0, "isotope": "25Mg", "quadrupole_coupling_size_MHz": 2.29, "highest_NQR_line_MHz": 0.687}, "Mg2": {"Vzz_1e21_V_per_m2": 1.04, "asymmetry": 0.0, "isotope": "25Mg", "quadrupole_coupling_size_MHz": 5.02, "highest_NQR_line_MHz": 1.5}, "In": {"Vzz_1e21_V_per_m2": 3.53, "asymmetry": 0.0, "Vzz_axis": "along c (towards a neighbouring Mg)", "isotope": "115In", "quadrupole_coupling_size_MHz": 65.8, "highest_NQR_line_MHz": 11.0}}}, "structure": {"cell": {"a": 4.922, "c": 26.426}, "sites": [["Ac", "3a", 0, 0, 0], ["Mg", "6c", 0, 0, 0.141], ["Mg", "6c", 0, 0, 0.4325], ["In", "6c", 0, 0, 0.2553]], "relaxed_in": "r²SCAN", "starting_structure": "a calculated one from the Open Quantum Materials Database"}, "ground_state": {"method": "r²SCAN", "program": "dft", "energy_above_hull_meV_per_atom": 18, "magnetic_order": "none"}, "notes_on_the_results": {"notes": ["By Löwdin's projections, In's p orbital along the axis of Vzz holds 1.11 electrons, and the two across it 1.14 each on average. These counts move charge from anions to cations, so they compare only between sites with like neighbours, and to about 0.03 electron. In our tests an imbalance of under 0.2 electron followed the gradient poorly.", "At Ac, Mg1 and Mg2, a coarser mesh of k-points may change the gradient by up to a quarter, or by 0.04 × 10²¹ V/m² where it is small."]}, "run_times": {"this_property": ["r²SCAN single point with electric field gradients, 2 runs (7 atoms): 8 s (1,323 k-points) and 26 s (2,704 k-points) on 16 vCPUs (Intel Xeon).", "r²SCAN single point (7 atoms, 500 k-points): 25 s on 4 vCPUs (Intel Xeon).", "Together these used 11 vCPU-minutes."]}}